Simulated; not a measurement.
{"formula": "CsIn3O5", "space_group": "Pnma", "property": "relaxed structure and formation energy", "method": {"name": "r²SCAN", "program": "dft", "known_error": "On oxides and halides in our tests, it missed measured formation enthalpies by 0.07 eV per atom and volumes by 1% on average. Its competing phases and elements may have used any of our builds. Put on one zero, their energies agreed within 0.13 meV per atom in nine of ten, but about one magnetic run in fifty ended in another state."}, "notes": ["A learned potential took the relaxation's first steps, and DFT finished it. No distortion of lower symmetry was looked for, except any that an order of spins or orbitals brings, so the crystal may be unstable against one.", "The hull is built from a list of measured and predicted phases of these elements, in the same method. Most of those were relaxed by a learned potential and then loosely by DFT, which in a few left the potential's cell as it was.", "A label such as In1 counts that element's sites, in the structure's order.", "The formation energy is relative to bcc Cs, tetragonal In and O₂ molecules.", "Our list of phases has no other structure of this formula, so none was compared.", "The gap of an oxide of Zn, Cd, In or tetravalent Sn in r²SCAN is often half the real one."], "values": {"formation_energy_eV_per_atom": -1.796, "energy_above_hull_meV_per_atom": 0, "cohesive_energy_eV_per_atom": 4.25, "band_gap_eV": 2.15, "gap_is_direct": false, "least_direct_gap_eV": 2.26, "density_g_per_cm3": 6.56, "volume_Å3_per_atom": 15.69, "magnetic_order": "none", "dimensions_of_bonding": 3, "is_polar": false, "nearest_neighbours_Å": {"In–O": 2.08, "Cs–O": 3.04}, "neighbours": {"Cs": "8 O at 3.04 to 3.45 Å and 2 Cs at 3.36 Å", "In1": "6 O (4 at 2.08 to 2.12 and 2 at 2.59 Å)", "In2 and In3": "6 O at 2.10 to 2.36 Å [InO₆ octahedron, uneven bonds, angles 79 to 103°]", "O1": "6 In at 2.24 to 2.59 Å", "O2 and O5": "3 In at 2.08 to 2.18 Å and 2 Cs at 3.04 to 3.20 Å", "O3": "3 In (1 at 2.11 and 2 at 2.21 Å) and 2 Cs at 3.16 Å", "O4": "3 In (2 at 2.09 and 1 at 2.10 Å) and 2 Cs at 3.29 and 3.45 Å"}, "shortest_distances_of_other_pairs_Å": {"In–In": 3.29, "Cs–In": 3.64}, "lowest_mixture_of_other_formulas": [{"formula": "In2O3", "space_group": "Ia-3", "share_of_atoms": 0.556, "formation_energy_eV_per_atom": -1.851, "structure_is_from": "the Materials Project"}, {"formula": "CsInO2", "space_group": "I-42d", "share_of_atoms": 0.444, "formation_energy_eV_per_atom": -1.677, "structure_is_from": "OQMD"}], "energy_above_that_mixture_meV_per_atom": -23}, "structure": {"cell": {"a": 10.181, "b": 3.358, "c": 16.517}, "sites": [["Cs", "4c", 0.0345, 0.25, 0.121], ["In", "4c", 0.104, 0.25, 0.6652], ["In", "4c", 0.1861, 0.25, 0.3206], ["In", "4c", 0.3557, 0.25, 0.9903], ["O", "4c", 0.0251, 0.25, 0.4237], ["O", "4c", 0.2179, 0.25, 0.5578], ["O", "4c", 0.2283, 0.25, 0.8899], ["O", "4c", 0.3141, 0.25, 0.2205], ["O", "4c", 0.4266, 0.25, 0.7723]], "relaxed_in": "r²SCAN", "before_relaxation": {"source": "a calculated one from the Materials Project", "space_group": "Pnma", "cell": {"a": 10.151, "b": 3.364, "c": 16.597}, "sites": [["Cs", "4c", 0.0302, 0.25, 0.1209], ["In", "4c", 0.1097, 0.25, 0.6634], ["In", "4c", 0.1812, 0.25, 0.319], ["In", "4c", 0.355, 0.25, 0.9888], ["O", "4c", 0.0227, 0.25, 0.4237], ["O", "4c", 0.2215, 0.25, 0.5551], ["O", "4c", 0.2308, 0.25, 0.8869], ["O", "4c", 0.3051, 0.25, 0.2168], ["O", "4c", 0.4335, 0.25, 0.7723]]}}, "notes_on_the_results": {"notes": ["Through its 6 O, In1 shares edges with 7 In, and corners with 4 In (In–O–In 126 to 173°). Through its 6 O, In2 shares edges with 6 In, and corners with 3 In (In–O–In 126 to 173°). Through its 6 O, In3 shares edges with 9 In, and corners with 3 In (In–O–In 173°). That count leaves out Cs.", "The relaxed crystal is itself among the listed phases, one from the Materials Project, and the Materials Project or the COD lists a sample in its space group.", "No moments survive from a start with parallel spins.", "The band gap is indirect, from a point near k = (0, 0.43, 0) to Γ. The least direct gap lies at Γ. Here k is in the reciprocal axes of the conventional cell."]}, "run_times": {"relaxation_and_ground_state": ["The learned potential PET-MAD, first guess at the structure, which DFT may not use (36 atoms): 19 s on 4 vCPUs (AMD EPYC).", "r²SCAN single point, 2 runs (36 atoms): 36 s (72 k-points) and 49 s (20 k-points, spin-polarised) on 4 vCPUs (Intel Xeon).", "r²SCAN relaxation (36 atoms, 20 k-points, 5 steps): 54 s on 4 vCPUs (Intel Xeon 6975P-C).", "r²SCAN single point with band energies (36 atoms, 20 k-points, bands at 42 k-points): 3 s on one H100 GPU.", "r²SCAN single point with band energies, 2 runs (36 atoms, 20 k-points): 30 s (bands at 11 k-points) and 32 s (bands at 7 k-points) on 4 vCPUs (Intel Xeon).", "Together these used 15 vCPU-minutes and 3 s of an H100."]}}